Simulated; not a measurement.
{"formula": "Ca4IrGa", "space_group": "C2/c", "property": "relaxed structure and formation energy", "method": {"name": "r²SCAN", "program": "our DFT code", "known_error": "On alloys and other crystals with few anions or none in our tests, it missed measured formation enthalpies by 0.05 eV per atom and volumes by 1.5% on average. Its competing phases and elements may have used any of our builds. Put on one zero, their energies agreed within 0.13 meV per atom in nine of ten, but about one magnetic run in fifty ended in another state."}, "notes": ["A learned potential took the relaxation's first steps, and DFT finished it. No distortion of lower symmetry was looked for, except any that an order of spins or orbitals brings, so the crystal may be unstable against one.", "The values with spin–orbit coupling rest on a further run, with no atom moved. All the others leave it out. In our tests on six compounds, our DFT code and VASP differed by 0.01 eV per atom on average in the coupling's effect on the formation energy.", "The hull is built from a list of measured and predicted phases of these elements, in the same method. Most of those were relaxed by a learned potential and then loosely by DFT, which in a few left the potential's cell as it was.", "In our tests the cohesive energies of 22 transition metals missed by 0.4 eV per atom on average, and a compound carries its elements' errors in proportion.", "The states at the Fermi level are averaged over about 0.1 eV.", "A label such as Ca1 counts that element's sites, in the structure's order.", "The formation energy is relative to fcc Ca, fcc Ir and α-Ga.", "Our list of phases has no other structure of this formula, so none was compared."], "structure": {"cell": {"a": 9.097, "b": 13.551, "c": 6.167, "beta": 116.58}, "sites": [["Ca", "8f", 0.1175, 0.1703, 0.0758], ["Ca", "8f", 0.2108, 0.4349, 0.3094], ["Ir", "4e", 0, 0.002, 0.25], ["Ga", "4e", 0, 0.6347, 0.25]], "relaxed_in": "r²SCAN", "before_relaxation": {"source": "a calculated one from the Alexandria database", "space_group": "C2/c", "cell": {"a": 9.147, "b": 13.603, "c": 6.203, "beta": 116.41}, "sites": [["Ca", "8f", 0.117, 0.1703, 0.075], ["Ca", "8f", 0.2117, 0.434, 0.3117], ["Ir", "4e", 0, 0.0017, 0.25], ["Ga", "4e", 0, 0.6337, 0.25]]}}, "values": {"formation_energy_eV_per_atom": -0.385, "energy_above_hull_meV_per_atom": 26, "cohesive_energy_eV_per_atom": 3.43, "band_gap_eV": 0.0, "states_at_fermi_level_per_eV_per_atom": 0.37, "unenhanced_sommerfeld_coefficient_mJ_per_K2_per_mol_of_atoms": 0.87, "density_g_per_cm3": 4.13, "volume_Å3_per_atom": 28.33, "magnetic_order": "none", "formation_energy_with_spin_orbit_eV_per_atom": -0.372, "band_gap_with_spin_orbit_eV": 0.0, "states_at_fermi_level_with_spin_orbit_per_eV_per_atom": 0.37, "dimensions_of_bonding": 3, "is_polar": false, "nearest_neighbours_Å": {"Ca–Ir": 2.92, "Ca–Ga": 3.19}, "neighbours": {"Ca1": "2 Ir at 2.92 and 2.95 Å, 2 Ga at 3.19 and 3.20 Å and 8 Ca at 3.48 to 3.82 Å", "Ca2": "2 Ir at 2.94 and 2.96 Å, 2 Ga at 3.24 and 3.25 Å and 8 Ca at 3.48 to 3.82 Å", "Ir": "8 Ca at 2.92 to 2.96 Å and 2 Ir at 3.08 Å", "Ga": "8 Ca at 3.19 to 3.25 Å"}, "lowest_mixture_of_other_formulas": [{"formula": "Ca3Ir", "space_group": "Pnma", "share_of_atoms": 0.412, "formation_energy_eV_per_atom": -0.327, "structure_is_from": "Alexandria"}, {"formula": "Ca28Ga11", "space_group": "Imm2", "share_of_atoms": 0.365, "formation_energy_eV_per_atom": -0.362, "structure_is_from": "the Materials Project"}, {"formula": "Ca3Ir2Ga2", "space_group": "Pbcm", "share_of_atoms": 0.223, "formation_energy_eV_per_atom": -0.649, "structure_is_from": "Alexandria"}], "energy_above_that_mixture_meV_per_atom": 26}, "notes_on_the_results": {"notes": ["The relaxed crystal is itself among the listed phases, one from Alexandria.", "No lower state came from starting with parallel or opposed spins."]}, "run_times": {"relaxation_and_ground_state": ["The learned potential PET-MAD, first guess at the structure, which DFT may not use (12 atoms): 12 s on 4 vCPUs (Intel Xeon).", "Our DFT code, r²SCAN single point, 3 runs (12 atoms): from 10 s (96 k-points, light settings) to 39 s (36 k-points, spin-polarised) on 4 vCPUs (AMD EPYC), summing to 74 s.", "Our DFT code, r²SCAN single point, 8 runs: from 15 s (12 atoms, 288 k-points) to 56 s (24 atoms, 64 k-points, spin-polarised, light settings) on 16 vCPUs (AMD EPYC), summing to 4.2 min.", "Our DFT code, r²SCAN relaxation (12 atoms, 128 k-points, 6 steps): 17 s on 16 vCPUs (AMD EPYC).", "Our DFT code, r²SCAN single point with band energies (12 atoms, 175 k-points, bands at 219 k-points): 13 s on 16 vCPUs (AMD EPYC).", "Our DFT code, r²SCAN single point with density of states (12 atoms, 75 k-points, 600-point k-mesh for the density of states): 18 s on 16 vCPUs (AMD EPYC).", "Our DFT code, r²SCAN+SOC single point with density of states (12 atoms, 75 k-points, 600-point k-mesh for the density of states): 64 s on 16 vCPUs (AMD EPYC).", "Together these used 1.7 vCPU-hours."]}}